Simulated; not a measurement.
{"formula": "Np2Tc3Ge4", "space_group": "P2_1/c", "property": "Bader charges", "method": {"name": "r²SCAN, with Bader's analysis of the density", "program": "our DFT code", "known_error": "In our tests on over 100 crystals, our DFT code's and VASP's mean charges of an element differed by 0.01 e in the median, and by about 0.3 e at most, in perchlorates, where our DFT code's match a calculation with all the electrons."}, "notes": ["Sites are numbered by element in the order of the structure's list, and are given only where an element's atoms differ by 0.05 e or more.", "A Bader charge is not an oxidation state: in a salt it's usually smaller, and in an alloy it also counts how the atoms share the space.", "Our own script averages the atoms' charges, and gives any maximum of the density on a bond between two like atoms of a non-metal or metalloid to those atoms.", "Electrons between the atoms, as in an electride, count as an atom's unless the density has a maximum there.", "The values leave out spin–orbit coupling.", "The remaining notes are on the crystal's structure and ground state.", "A partly filled 5f shell has several states in r²SCAN, and a calculation can end in one that is up to 0.1 eV per atom above the lowest, with another gap and another ranking of the magnetic orders. In our tests, r²SCAN's volumes for metals with moments on uranium, plutonium or americium ran from 6% too small to 15% too large.", "The ground state's moments on neptunium are the spins alone, without the orbital moments that spin–orbit coupling brings. The real moments on neptunium, and their order, may be quite different, and in many such metals they vanish.", "DFT can miss strong correlation in the 5f bands of neptunium, so the real states at the Fermi level may be quite different.", "r²SCAN can give a metal moments that are too large, or that the real one lacks, and can choose the wrong order."], "caution": "The crystal's structure or ground state is in some doubt; see the notes after the results.", "structure": {"cell": {"a": 6.957, "b": 8.268, "c": 5.771, "beta": 103.91}, "sites": [["Np", "4e", 0.2531, 0.0579, 0.5783], ["Tc", "2a", 0, 0, 0], ["Tc", "4e", 0.3879, 0.7079, 0.6147], ["Ge", "4e", 0.0809, 0.7504, 0.2742], ["Ge", "4e", 0.3724, 0.0966, 0.1199]], "relaxed_in": "r²SCAN", "starting_structure": "a calculated one from the Materials Project"}, "values": {"mean_charges_e": {"Np": 1.34, "Tc": -0.26, "Ge": -0.48}, "charges_of_unlike_sites_e": {"Tc1": -0.16, "Tc2": -0.31}, "mean_basin_volumes_Å3": {"Np": 20.1, "Tc": 17.4, "Ge": 17.2}}, "ground_state": {"method": "r²SCAN", "program": "our DFT code", "energy_above_hull_meV_per_atom": 0, "magnetic_order": "ferromagnetic", "kind_of_order_is_decided_in_this_method": false}, "notes_on_the_results": {"notes": ["The remaining notes are on the crystal's structure and ground state.", "The magnetic order is undecided, since the lowest states are too close to rank with confidence."]}, "run_times": {"this_property": ["Our DFT code, r²SCAN single point with Bader charges (18 atoms, 384 k-points, spin-polarised): 6.9 min on 16 vCPUs (AMD EPYC)."]}}